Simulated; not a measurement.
{"formula": "Ba3SrNb2O9", "space_group": "P6_3/mmc", "property": "Seebeck coefficient against doping and temperature", "of": {"carriers": "electrons"}, "method": {"name": "Boltzmann equation at a constant relaxation time, on HSE06's bands with spin–orbit coupling, as our own script fitted them to its levels and r²SCAN's", "program": "The DFT code and BoltzTraP2 26.3.1", "known_error": "In our only tests with gaps over 1 eV in r²SCAN, on three oxides and TiCoSb, whose gaps reach 2.2 eV, it fell short of all 14 measured coefficients, typically by a third. Our checks add no k-points between the lines that a note describes, so a value can occasionally be off by several times what they show, above all where many bands cross near an edge, as in a supercell."}, "notes": ["Each mass is that of one parabolic band with as many electrons and the same conductivity or Seebeck coefficient.", "The values without an axis are for grains of all orientations side by side.", "While one sign of carrier conducts, the coefficient depends on how the relaxation time changes with energy, and not on its length. The second set of values has scattering in proportion to the density of states, which in doped crystals missed measurements by more, nearly always falling short, and sometimes had the wrong sign.", "Doping only moves the Fermi level in the static crystal's bands, which is crude at 10²¹ per cm³. Phonon drag and polarons are left out, and whether the crystal can be so doped or so heated isn't calculated.", "The remaining notes are on the crystal's structure and ground state.", "A real form can lie above another if it is made at high pressure or temperature. DFT can also misrank two forms, as r²SCAN puts rutile above anatase, and hcp Co above bcc.", "In a wide-gap oxide of Ti, V, Nb, Ta, Mo or W, the gap in r²SCAN is typically 0 to 15% below the measured edge of absorption, by our tests."], "caution": "Some of these results are doubtful; see the notes after them.", "structure": {"cell": {"a": 6.022, "c": 15.871}, "sites": [["Ba", "2b", 0, 0, 0.25], ["Ba", "4f", "1/3", "2/3", 0.1257], ["Sr", "2a", 0, 0, 0], ["Nb", "4f", "1/3", "2/3", 0.6559], ["O", "6h", 0.5167, 0.0334, 0.25], ["O", "12k", 0.1728, 0.3456, 0.6026]], "relaxed_in": "r²SCAN", "starting_structure": "a calculated one from the Materials Project"}, "values": {"net_doping_per_cm3": [1e+18, 1e+19, 1e+20, 1e+21], "seebeck_coefficient_microvolt_per_K": {"300 K": [-645, -448, -264, -109], "600 K": [-743, -545, -348, -158], "900 K": [-780, -582, -384, -187]}, "seebeck_coefficient_with_scattering_by_density_of_states_microvolt_per_K": {"300 K": [-536, -338, -152, -65], "600 K": [-663, -466, -273, -118], "900 K": [-731, -532, -337, -158]}, "seebeck_coefficient_by_axis_microvolt_per_K": {"a": {"300 K": [-650, -453, -267, -109], "600 K": [-745, -547, -350, -159], "900 K": [-783, -585, -387, -191]}, "c": {"300 K": [null, null, null, null], "600 K": [null, null, null, null], "900 K": [null, null, null, null]}}, "conductivity_over_relaxation_time_1e18_per_ohm_m_s": {"300 K": [0.016, 0.16, 1.6, 14], "600 K": [0.013, 0.13, 1.3, 12], "900 K": [0.011, 0.11, 1.1, 10]}, "conductivity_over_relaxation_time_by_axis_1e18_per_ohm_m_s": {"a": {"300 K": [0.016, 0.16, 1.6, 15], "600 K": [0.014, 0.14, 1.3, 12], "900 K": [0.012, 0.12, 1.1, 11]}, "c": {"300 K": [null, null, null, null], "600 K": [null, null, null, null], "900 K": [null, null, null, null]}}, "fermi_level_above_the_conduction_band_bottom_eV": {"300 K": [-0.12, -0.06, 0.01, 0.1], "600 K": [-0.31, -0.19, -0.07, 0.07], "900 K": [-0.53, -0.35, -0.17, 0.03]}, "conductivity_mass_in_electron_masses": {"300 K": [1.8, 1.8, 1.8, 2.0], "600 K": [2.1, 2.1, 2.2, 2.4], "900 K": [2.6, 2.6, 2.6, 2.8]}, "seebeck_mass_in_electron_masses": {"300 K": [3.2, 3.3, 3.5, 4.0], "600 K": [3.5, 3.5, 3.5, 3.3], "900 K": [3.1, 3.1, 3.1, 2.9]}, "highest_power_factor_over_relaxation_time_1e10_W_per_m_K2_s": {"300 K": 18, "600 K": 30, "900 K": 35}, "doping_at_that_power_factor_per_cm3": {"300 K": 6e+20, "600 K": 8e+20, "900 K": 1e+21}, "seebeck_coefficient_at_that_power_factor_microvolt_per_K": {"300 K": -143, "600 K": -176, "900 K": -187}, "gap_of_these_bands_eV": 4.96}, "ground_state": {"method": "r²SCAN", "program": "dft", "energy_above_hull_meV_per_atom": 13, "magnetic_order": "none"}, "notes_on_the_results": {"notes": ["The bands are r²SCAN's, corrected by a fit to HSE06's own levels at 29 k-points. Near the edges the fit misses a point that is left out of it by about 2 meV, on average.", "The bands have a gap of 4.96 eV, against a gap of 3.93 eV in r²SCAN with spin–orbit coupling.", "The sums count the calculated bands' states within 1.2 eV of the band edges, with BoltzTraP2's limit on the Fermi function's argument (fd._FD_XMAX) set to 60. For the second set, our script finds the mean squared velocity at each energy in bins of 0.005 meV, on up to eight randomly shifted k-meshes.", "BoltzTraP2 interpolated the bands from 84 k-points that symmetry leaves distinct, and misses further points near the edges by about 2 meV. The crystal's lattice planes lie up to 15.9 Å apart, so each k-point near a band edge was put on a line of 12 across the zone, at right angles to those planes. As a check, the sums were repeated with lines of half as many, and with a Fourier series that is smoother from one line to the next, each time with other random shifts. That changes the given tables of Seebeck coefficients and conductivities by 4% or less, with a coefficient's size taken as at least 86 μV/K and at most 500. Any that it changes by over 5%, or doesn't give, is null, as is an axis's coefficient wherever its conductivity is. So is any mass or power factor that rests on one, or itself changes by over 10%, or whose best doping isn't settled.", "The highest power factor is sought among the dopings of 10¹⁷ to 10²¹ per cm³ that give the coefficient the carriers' own sign, and leave the Fermi level within 0.5 eV of the gap. At 900 K it is still rising at one of those limits.", "The remaining notes are on the crystal's structure and ground state.", "The crystal lies 13 meV per atom above another structure of this formula, a measured one (COD 2020161) in space group P6_3/m."]}, "run_times": {"this_property": ["r²SCAN+SOC single point with band energies, 3 runs (30 atoms, 32 k-points): from 23 s (bands at 6 k-points) to 56 s (bands at 14 k-points) on 16 vCPUs (Intel Xeon), summing to 2.1 min.", "Gaussian-process model of a hybrid's correction to the bands, 3 runs: 1 to 2 s each on 4 vCPUs (AMD EPYC), summing to 4 s.", "HSE06+SOC single point with band energies, 4 runs (30 atoms, 18 k-points, light settings): from 3.6 min to 4.5 min (both of those: bands at 6 k-points) on 16 vCPUs, summing to 16 min.", "r²SCAN+SOC single point with band energies, 2 runs (30 atoms, 32 k-points, bands at 32 k-points): 52 to 57 s each on 16 vCPUs (Intel Xeon).", "BoltzTraP2, band interpolation and Boltzmann transport, 3 runs (30 atoms, 32 bands): from 23 s (48 irreducible k-points) to 27 s (84 irreducible k-points) on 4 vCPUs (AMD EPYC), summing to 73 s.", "Together these used 5.5 vCPU-hours."]}}